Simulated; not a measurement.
{"step": "SiCl2N(CH3)2* → SiClN(CH3)2* + Cl*", "face": "NiSi(010)", "about": "Part of a network of reactions for the thermal atomic layer deposition of NiSi on itself. The slab was cut from the crystal at rev-vdW-DF2's lattice (a = 5.156, b = 3.364, c = 5.600 Å), and is 6.7 Å thick, with its lowest 40% of atoms held and Ni and Si outermost. In rev-vdW-DF2 its surface energy is 16% above that of the lowest face that was tried, (111), at chemical potentials midway between those of the film's equilibria with its two neighbouring solids. In rev-vdW-DF2's tests of this slab with Cl, CO and an adatom, a finer k-mesh than the energies' moved an energy of adsorption by up to 0.01 eV (0.9%), a wider cell (where the site was the same) by 0.05 eV (3.9%), and more held layers by 0.03 eV (2.3%), where the percentages are of those energies' mean size. Large adsorbates in the wide cell also shift the top atoms sideways, by up to 0.5 Å, which those tests don't cover. ", "method": "Plane-wave PAW DFT in our DFT code. rev-vdW-DF2 made the structures and vibrations, from starts that learned potentials proposed, and r²SCAN+rVV10, optB88-vdW and RPBE are single points on those structures. optB88-vdW is close kin to rev-vdW-DF2, so their agreement shows little, and RPBE has no dispersion, so it binds large fragments too weakly. A star marks what is adsorbed. Each fragment is alone in its cell on a clean face, where a film that grows is crowded and rough. Energies are electronic, with no zero-point energy unless they say so. The slab is Ni40Si40, with its lowest 32 atoms held, in a cell of 1.16 nm² by 22.5 Å, with a dipole correction. Its k-mesh is 2×2 shifted for structures and 3×3 shifted for energies, which are extrapolated from a Gaussian smearing of 0.2 eV. Each energy had a search for lower electronic states. rev-vdW-DF2's also tested for a magnet, and the other methods have spin only where it found one. Wavenumbers are with the slab held still, so by the reduced mass the stretch of a bond to one of its atoms is too low, by up to about half where that atom is much the lighter. Reactants and products are each at their lowest found, and apart, from runs that aren't among those timed here. Atoms count as bonded within 1.22 times the sum of their covalent radii plus 0.1 Å, and hollows of different stacking aren't told apart.", "search": "The learned potential PET-MAD began 18 scans and 40 guesses with the bonds half made, and refined the lowest, which it also tried at 24 other places. Another learned potential climbed from 32 copies of the lowest tops. DFT tried 4 of the lowest paths, and a lower one may exist. Moves between sites and conformers are taken to be faster than the step. One calculator jumped between all these structures, which is the likely cause of any warning on its trajectory's energy.", "known_errors": ["Against 15 barriers of small molecules on Ru, Rh, Ir and NiAl, derived from measurements (three are those of functionals that match molecular beams, one of them RPBE), the mean absolute error was 0.41 eV (46% of the mean size) in rev-vdW-DF2, 0.50 (55%) in r²SCAN+rVV10, 0.35 (39%) in optB88-vdW and 0.16 (18%) in RPBE. On average rev-vdW-DF2 put the 7 from the gas 0.56 eV (77%) too low, the 5 splittings on the surface 0.29 eV (31%) too low and the 3 recombinations 0.28 eV (22%) too high. In rev-vdW-DF2, 29 differences between them of over 0.2 eV (0.87 on average) were 58% off, and 86% had the right sign. So rev-vdW-DF2 missed our pass mark (0.2 eV and 25%, with differences under 50% off and 85% right in sign). RPBE met it. Trends between faces are barely tested. No measured case had a halogen, a precursor or a large ligand, or was on Mo or a silicide.", "A random 162 steps were searched again on PET-MAD alone, about three times as hard and from another seed. In rev-vdW-DF2 its top was over 0.1 eV lower (about 14% of a typical barrier) in 24, and that much higher in 11. Only 10 of the lower ones were converged saddles that lead to the products, and those were at most 0.5 eV lower.", "As a test of the program alone, VASP made r²SCAN+rVV10 single points on the same structures for 1099 steps of smaller fragments without spin. Its barriers differed from our DFT code's by a mean 0.004 eV (0.6% of their mean size), and by at most 0.03."], "outcome": "The top is a saddle that was converged on DFT's forces, with a negative curvature along its mode. DFT relaxations from its two sides gave the structures before and after it. Those could stop at 0.05 eV/Å, so either may be a shelf and no true minimum.", "top_above_the_reactants_eV": {"rev-vdW-DF2": 0.21, "r²SCAN+rVV10": 0.26, "optB88-vdW": 0.27, "RPBE": 0.4, "range": "0.19 eV, 67% of their mean size (0.06 eV without RPBE)"}, "reaction_energy_eV": {"rev-vdW-DF2": -0.81, "r²SCAN+rVV10": -0.96, "optB88-vdW": -0.75, "RPBE": -0.8, "range": "0.21 eV, 25% of their mean size (0.21 eV without RPBE)", "signs": "agree"}, "rates": {"about": "By transition-state theory, at kT/h over the highest in free energy of the top and the two sides, with no tunnelling, diffusion or count of equivalent paths. Where two fragments meet, a constant is per site, and is to be multiplied by both coverages. The adsorbate's atoms vibrate harmonically on a rigid slab, with imaginary modes and those under 50 cm⁻¹ raised to that, which understates the entropy of what is loosely bound.", "°C": [200, 300, 400], "forward": {"rev-vdW-DF2_zero_point_change_to_the_top_eV": -0.02, "rev-vdW-DF2_prefactor_over_the_top_at_300_°C_per_s": "2.0e+12", "log10_rate_constant_per_s": {"rev-vdW-DF2": [10.2, 10.6, 10.9], "r²SCAN+rVV10": [9.7, 10.2, 10.5], "optB88-vdW": [9.6, 10.1, 10.4], "RPBE": [8.2, 8.9, 9.4], "range": [2.0, 1.7, 1.5], "range_without_RPBE": [0.6, 0.5, 0.5]}}, "backward": {"rev-vdW-DF2_zero_point_change_to_the_top_eV": -0.01, "rev-vdW-DF2_prefactor_over_the_top_at_300_°C_per_s": "1.6e+12", "log10_rate_constant_per_s": {"rev-vdW-DF2": [1.3, 3.2, 4.6], "r²SCAN+rVV10": [-0.8, 1.5, 3.1], "optB88-vdW": [1.3, 3.2, 4.6], "RPBE": [-0.6, 1.6, 3.2], "range": [2.1, 1.7, 1.5], "range_without_RPBE": [2.1, 1.7, 1.5]}}}, "in_rev-vdW-DF2": {"apart": {"SiCl2N(CH3)2*": "N to 1 Si; Si to 1 Ni and 1 Si", "SiClN(CH3)2*": "N to 1 Si; Si to 1 Ni and 2 Si", "Cl*": "Cl to 1 Si"}, "along_the_path": {"before": {"eV_against_the_top_on_the_structures_mesh": -0.05, "parting_Si10–Cl11_Å": 2.26, "bonded": "N to 1 Si; Si to 1 Ni; Cl to 1 Si"}, "top": {"eV_against_the_top_on_the_structures_mesh": 0.0, "parting_Si10–Cl11_Å": 2.6, "bonded": "N to 1 Si; Si to 2 Ni and 1 Si; Cl to 1 Si"}, "after": {"eV_against_the_top_on_the_structures_mesh": -0.02, "parting_Si10–Cl11_Å": 3.21, "bonded": "N to 1 Si; Si to 2 Ni and 1 Si; Cl to 1 Si"}}, "at_the_top": {"bonds_to_the_slab_Å": {"N5–Si(s)": [1.94], "Si10–Ni(s)": [2.24, 2.5], "Si10–Si(s)": [2.79], "Cl11–Si(s)": [2.25]}, "own_bonds_Å": {"C1–N5": 1.49, "N5–C6": 1.51, "N5–Si10": 1.98, "Si10–Cl11": 2.6, "Si10–Cl12": 2.1}, "bader_charge_e": -0.67, "bader_charges_e": {"C1": 0.28, "N5": -1.48, "C6": 0.25, "Si10": 1.51, "Cl11": -0.69, "Cl12": -0.73}, "work_function_eV": {"clean": 5.01, "with_it": 4.45}, "d_band_centre_of_the_bonded_atoms_when_clean_eV": -1.77, "largest_move_of_a_slab_atom_Å": 0.19, "wavenumbers_cm-1": "12i 70 82 101 118 133 171 211 213 243 251 279 313 336 364 467 499 521 845 976 1065 1080 1133 1178 1373 1400 1413 1416 1432 1438 2910 2930 2982 3008 3014 3033", "structure_Å": "C1 0.00 0.00 2.52; H2 -0.77 -0.45 1.88; H3 -0.01 -0.48 3.51; H4 -0.23 1.07 2.62; N5 1.35 -0.13 1.91; C6 2.25 0.79 2.69; H7 1.94 1.83 2.50; H8 3.29 0.66 2.38; H9 2.15 0.55 3.76; Si10 2.30 -1.85 1.69; Cl11 0.00 -3.00 2.03; Cl12 2.98 -2.13 3.65; Si(s) 1.57 0.27 0.02; Ni(s) 3.02 -3.18 0.04; Ni(s) 3.68 -0.74 -0.08; Si(s) -0.69 -2.43 -0.04"}}, "run_times": ["a search for a fragment's poses with the learned potential PET-MAD (92 atoms): 818 s on 16 vCPUs (Intel Xeon).", "a search for a step's saddles with the learned potential PET-MAD (92 atoms): 848 s on 16 vCPUs (AMD EPYC).", "rev-vdW-DF2 search for a saddle and its ends in our DFT code, with the learned potential PET-MAD choosing the steps, 2 runs (92 atoms): 454 to 524 s each on 16 vCPUs (AMD EPYC).", "rev-vdW-DF2 relaxation of a slab in our DFT code (80 atoms): 40 s on 16 vCPUs (Intel Xeon).", "rev-vdW-DF2 single point on a slab in our DFT code, with a search for lower electronic states, 3 runs (80 to 92 atoms): 25 to 288 s each on 16 vCPUs (AMD EPYC, Intel Xeon).", "r²SCAN+rVV10 single point on a slab in our DFT code, with a search for lower electronic states, 2 runs (80 to 92 atoms): 243 to 904 s each on 16 vCPUs (Intel Xeon).", "optB88-vdW single point on a slab in our DFT code, with a search for lower electronic states, 2 runs (80 to 92 atoms): 48 to 123 s each on 16 vCPUs (Intel Xeon).", "RPBE single point on a slab in our DFT code, with a search for lower electronic states, 2 runs (80 to 92 atoms): 28 to 70 s each on 16 vCPUs (AMD EPYC, Intel Xeon).", "searches for saddles and their ends with a learned potential, and not DFT (92 atoms): 21 s on one shared H100.", "rev-vdW-DF2 force constants of an adsorbate by finite differences in our DFT code, 2 runs (92 atoms): 727 to 1,099 s each on 16 vCPUs (AMD EPYC)."]}